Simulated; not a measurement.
{"formula": "Zr3Co8Ir", "space_group": "R3m", "property": "Bader charges", "method": {"name": "r²SCAN, with Bader's analysis of the density", "program": "our DFT code", "known_error": "In our tests on over 100 crystals, our DFT code's and VASP's mean charges of an element differed by 0.01 e in the median, and by about 0.3 e at most, in perchlorates, where our DFT code's match a calculation with all the electrons."}, "notes": ["Sites are numbered by element in the order of the structure's list, and are given only where an element's atoms differ by 0.05 e or more.", "A Bader charge is not an oxidation state: in a salt it's usually smaller, and in an alloy it also counts how the atoms share the space.", "Our own script averages the atoms' charges, and gives any maximum of the density on a bond between two like atoms of a non-metal or metalloid to those atoms.", "Electrons between the atoms, as in an electride, count as an atom's unless the density has a maximum there.", "The values leave out spin–orbit coupling.", "The remaining notes are on the crystal's structure and ground state.", "r²SCAN puts the magnetic metals Cr, Fe and Co too low in energy beside many of their compounds, so one that has been made can seem unstable, most of all where that element is among its competing phases.", "r²SCAN can give a metal moments that are too large, or that the real one lacks, and can choose the wrong order."], "values": {"mean_charges_e": {"Zr": 1.53, "Co": -0.42, "Ir": -1.18}, "charges_of_unlike_sites_e": {"Zr1": 1.63, "Zr2": 1.45, "Zr3": 1.49, "Co1": -0.15, "Co2": -0.64, "Co3": -0.47, "Co4": -0.4}, "mean_basin_volumes_Å3": {"Zr": 13.1, "Co": 12.8, "Ir": 20.1}}, "structure": {"cell": {"a": 4.859, "c": 23.711}, "sites": [["Zr", "3a", 0, 0, 0], ["Zr", "3a", 0, 0, 0.1312], ["Zr", "3a", 0, 0, 0.5161], ["Co", "3a", 0, 0, 0.3209], ["Co", "3a", 0, 0, 0.8188], ["Co", "9b", 0.167, 0.833, 0.4022], ["Co", "9b", 0.1685, 0.8315, 0.9035], ["Ir", "3a", 0, 0, 0.635]], "relaxed_in": "r²SCAN", "starting_structure": "a calculated one from the Alexandria database"}, "ground_state": {"method": "r²SCAN", "program": "our DFT code", "energy_above_hull_meV_per_atom": 72, "magnetic_order": "ferromagnetic"}, "run_times": {"this_property": ["Our DFT code, r²SCAN single point with Bader charges (12 atoms, 784 k-points, spin-polarised): 71 s on 16 vCPUs (AMD EPYC)."]}}